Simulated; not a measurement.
{"formula": "Rb2GeS3", "space_group": "C2/m", "property": "point defect", "of": {"defect": "interstitial H"}, "method": {"name": "r²SCAN+rVV10 supercell at one k-point, searched from several starting structures in PBEsol, corrected for its size, and set against HSE06's band edges", "program": "VASP 6.6.1, with our DFT code for the band edges and the permittivity, and pydefect 0.10.1 for the correction", "known_error": "Hydrogen's levels were 0.07 eV from measured ones on average in eight semiconductors, though in wide gaps it came out deep where a shallow state is also seen; formation energies were 0.5 eV off for Schottky and Frenkel pairs, nearly all in halides, and a like calculation of neutral oxygen vacancies was 0.8 eV off."}, "notes": ["Charges from +1 to −1 were calculated, in a supercell of 48 atoms whose images lie 11.8 Å apart. There, at one mean-value k-point, away from Γ, VASP relaxed eleven defect structures with PBEsol, and then, with r²SCAN+rVV10, the best at each charge that the defect held. A relaxation stops, often at its first step in the second functional, once it is predicted to gain under 4 meV more in the first or 8 meV in the second, and that gain is counted. One that runs out of steps may have up to 50 meV left. The size correction (after Kumagai and Oba) uses a static permittivity of 6.2 to 7.6 by axis.", "Only its likeliest places were calculated, so a lower one may have been missed. Only the nearest neighbours are listed, so longer bonds may be left out. HSE06 often makes so wide a gap too narrow, by a few tenths of an eV or, in the widest, by over 2 eV, so levels may lie further from one edge or both than is given, and one just inside the true gap may be missed. The edges' error also passes into the formation energies of charged states, and of those with a shallow or localised carrier.", "The remaining notes are on the crystal's structure and ground state.", "The gap in r²SCAN+rVV10 is typically 20 to 30% too narrow, by our tests."], "caution": "The crystal's structure or ground state is in some doubt; see the notes after the results.", "structure": {"cell": {"a": 13.328, "b": 6.864, "c": 9.581, "beta": 124.89}, "sites": [["Rb", "4i", 0.082, 0, 0.3626], ["Rb", "4i", 0.3059, 0, 0.1844], ["Ge", "4i", 0.3804, 0, 0.8144], ["S", "4g", 0, 0.2552, 0], ["S", "4i", 0.2035, 0, 0.7739], ["S", "4i", 0.3873, 0, 0.5949]], "relaxed_in": "r²SCAN+rVV10", "starting_structure": "a measured one from the Crystallography Open Database"}, "values": {"host_band_gap_eV": 3.39, "stable_charges": [1, -1], "transition_levels": [{"charges": "+1/-1", "above_valence_band_eV": 2.02, "below_conduction_band_eV": 1.38}], "formation_energy_with_fermi_level_at_valence_band_top_eV": {"+1": -0.4, "0": 2.08, "-1": 3.63}, "formation_energy_with_fermi_level_in_mid_gap_eV": 1.3, "growth_for_these_energies": {"favours_the_defect": "most", "chemical_potentials_from_elements_at_0_K_eV": {"H": -0.71}, "in_equilibrium_with": ["H₂ gas at 1000 K and 1 bar"]}, "capture_of_a_carrier": {"charge_before": 0, "captures": "electron", "zero_phonon_line_eV": 1.84, "relaxation_energy_eV": 1.76, "mean_phonon_energy_meV": null, "huang_rhys_factor": null, "classical_barrier_to_nonradiative_capture_eV": null, "emission_peak_if_radiative_eV": null, "emission_width_at_300_K_eV": null}}, "ground_state": {"method": "r²SCAN+rVV10", "program": "our DFT code", "energy_above_hull_meV_per_atom": 0, "magnetic_order": "none"}, "notes_on_the_results": {"notes": ["Aligned by the mean electrostatic potential, HSE06's valence-band top lies 0.43 eV below r²SCAN+rVV10's, and its conduction-band bottom 0.33 eV above r²SCAN+rVV10's, whose gap is 2.64 eV with the supercell's settings. Unless it is said below, a deep level stays put while those edges move, so its depth changes by that edge's shift.", "The level (+1/−1) takes more than one electron at once (negative U), and there the charge 0 lies 0.46 eV higher.", "At a charge of +1, it has 1 S at 1.39 Å, and 2 S atoms have moved 0.6 to 0.7 Å towards it. At a charge of −1, it has 1 Ge at 1.53 Å, and one Ge atom has moved 1.0 Å towards it.", "At a charge of 0 the defect can capture an electron from the conduction-band bottom, which frees 1.84 eV. The atoms then rearrange, by 15.8 amu^½ Å in mass-weighted distance, and give 1.76 eV to phonons, so the emission peaks at 0.08 eV. Of that relaxation, 0.15 eV is the correction for the cell's size, mostly for the ions' polarisation beyond it. The motion and its forces are only those within the cell. An atom moves by 1.5 Å or more, so that distance is too long if a like site lies nearer. By the forces that set off that motion, the phonons' mean energy is 16 meV, and so the Huang–Rhys factor is 113. That makes the band 0.39 eV wide at half its height in the cold, and 0.72 eV at 300 K. The two states' parabolas cross 0.00 eV up, which is the classical barrier to capture without light. Any error in HSE06's gap passes into these energies. This capture is at the level (0/−1), 1.55 eV above the valence-band top and 1.84 eV below the conduction-band bottom. That isn't among the levels above, since the state at a charge of 0 misses being stable by 0.46 eV where it comes nearest. In that state, with one unpaired electron and 87% of the atoms' spin on one Ge and three S, it has 1 S at 1.35 Å. One pair of parabolas doesn't describe so long a move, so the phonons' energy, the Huang–Rhys factor and the barrier can't be trusted. By these energies so much of what the capture frees goes to phonons that it would hardly give light, so its peak and width are only for information. The electron is taken from its band's edge, though by this method it first traps itself in this crystal, by 0.36 eV, which would lower the zero-phonon line by as much. In our tests in GaN, this method's emission peaks were 0.15 to 0.9 eV too low.", "H₂ is taken as no richer than at 1000 K and 1 bar, and all else is at 0 K. Steam and hydrogen's other gaseous compounds are counted only as solids at 0 K, so in a crystal that hydrogen reduces easily the true formation energy is higher. With the Fermi level less than 0.40 eV above the valence-band top its energy is below zero, so it would form until it had pushed the Fermi level back.", "The remaining notes are on the crystal's structure and ground state.", "Learned potentials relaxed some other structures of this formula and put them higher, and DFT didn't calculate them, so one may still be lower."]}, "run_times": {"this_property": ["Our DFT code, r²SCAN single point, 2 runs (12 atoms): 7 s (30 k-points) and 13 s (108 k-points) on 4 vCPUs (AMD EPYC).", "Our DFT code, r²SCAN single point with band energies (12 atoms, 30 k-points, bands at 69 k-points): 7 s on 16 vCPUs (AMD EPYC).", "Our DFT code, r²SCAN single point with band energies (12 atoms, 30 k-points, bands at 11 k-points): 9 s on 4 vCPUs (AMD EPYC).", "Our DFT code, HSE06 single point with band energies (12 atoms, 30 k-points, bands at 2 k-points): 1.7 min on 16 vCPUs (Intel Xeon).", "Our DFT code, r²SCAN single point with band energies (12 atoms, 60 k-points, bands at 4 k-points): 12 s on 4 vCPUs (Intel Xeon).", "Our DFT code, r²SCAN DFPT Γ-point phonons, permittivity and Born charges with their ground state (12 atoms, 45 k-points, further k-points of its own for the field's response): 37 s on 16 vCPUs (Intel Xeon).", "pydefect, finite-size charge corrections, 13 runs: 2 s each on 4 vCPUs, summing to 26 s.", "Its runs, timed or not, include those on the perfect crystal, and any on an element, but not those behind its hull of competing phases."]}}